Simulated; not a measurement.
{"formula": "Ba2Au3Ga6", "space_group": "P-62m", "property": "relaxed structure and formation energy", "method": {"name": "r²SCAN", "program": "our DFT code", "known_error": "On alloys and other crystals with few anions or none in our tests, it missed measured formation enthalpies by 0.05 eV per atom and volumes by 1.5% on average. Its competing phases and elements may have used any of our builds. Put on one zero, their energies agreed within 0.13 meV per atom in nine of ten, but about one magnetic run in fifty ended in another state."}, "notes": ["A learned potential took the relaxation's first steps, and DFT finished it. No distortion of lower symmetry was looked for, except any that an order of spins or orbitals brings, so the crystal may be unstable against one.", "The values with spin–orbit coupling rest on a further run, with no atom moved. All the others leave it out. In our tests on six compounds, our DFT code and VASP differed by 0.01 eV per atom on average in the coupling's effect on the formation energy.", "The hull is built from a list of measured and predicted phases of these elements, in the same method. Most of those were relaxed by a learned potential and then loosely by DFT, which in a few left the potential's cell as it was.", "In our tests the cohesive energies of 22 transition metals missed by 0.4 eV per atom on average, and a compound carries its elements' errors in proportion.", "The states at the Fermi level are averaged over about 0.1 eV.", "A label such as Ga1 counts that element's sites, in the structure's order.", "The formation energy is relative to bcc Ba, fcc Au and α-Ga.", "Our list of phases has no other structure of this formula, so none was compared."], "values": {"formation_energy_eV_per_atom": -0.509, "energy_above_hull_meV_per_atom": 65, "cohesive_energy_eV_per_atom": 3.36, "band_gap_eV": 0.0, "states_at_fermi_level_per_eV_per_atom": 0.47, "unenhanced_sommerfeld_coefficient_mJ_per_K2_per_mol_of_atoms": 1.12, "density_g_per_cm3": 8.44, "volume_Å3_per_atom": 22.95, "magnetic_order": "none", "formation_energy_with_spin_orbit_eV_per_atom": -0.526, "band_gap_with_spin_orbit_eV": 0.0, "states_at_fermi_level_with_spin_orbit_per_eV_per_atom": 0.47, "dimensions_of_bonding": 3, "is_polar": false, "nearest_neighbours_Å": {"Ga–Ga": 2.57, "Au–Ga": 2.61, "Ba–Au": 3.45}, "neighbours": {"Ba": "6 Au at 3.45 Å and 9 Ga (3 at 3.45 and 6 at 3.58 Å)", "Au": "5 Ga (2 at 2.61, 2 at 2.68 and 1 at 2.73 Å) and 4 Ba at 3.45 Å", "Ga1": "6 Ga (2 at 2.57 and 4 at 3.13 Å), 2 Au at 2.61 Å and 2 Ba at 3.45 Å", "Ga2": "3 Au (2 at 2.68 and 1 at 2.73 Å), 4 Ga at 3.13 Å and 4 Ba at 3.58 Å"}, "lowest_mixture_of_other_formulas": [{"formula": "BaAuGa3", "space_group": "Cmcm", "share_of_atoms": 0.682, "formation_energy_eV_per_atom": -0.594, "structure_is_by_analogy": true}, {"formula": "BaAu3Ga4", "space_group": "P4/mmm", "share_of_atoms": 0.182, "formation_energy_eV_per_atom": -0.485, "structure_is_from": "Alexandria"}, {"formula": "BaAu3Ga2", "space_group": "Cmcm", "share_of_atoms": 0.136, "formation_energy_eV_per_atom": -0.591, "structure_is_from": "Alexandria"}], "energy_above_that_mixture_meV_per_atom": 65}, "structure": {"cell": {"a": 8.063, "c": 4.483}, "sites": [["Ba", "2c", "1/3", "2/3", 0], ["Au", "3g", 0.3509, 0, 0.5], ["Ga", "3f", 0.184, 0, 0], ["Ga", "3g", 0.6897, 0, 0.5]], "relaxed_in": "r²SCAN", "before_relaxation": {"source": "a calculated one from the Alexandria database", "space_group": "P-62m", "cell": {"a": 8.184, "c": 4.507}, "sites": [["Ba", "2c", "1/3", "2/3", 0], ["Au", "3g", 0.353, 0, 0.5], ["Ga", "3f", 0.1848, 0, 0], ["Ga", "3g", 0.6891, 0, 0.5]]}}, "notes_on_the_results": {"notes": ["No moments survive from a start with parallel spins."]}, "run_times": {"relaxation_and_ground_state": ["The learned potential PET-MAD, first guess at the structure, which DFT may not use (11 atoms): 15 s on 4 vCPUs (AMD EPYC).", "Our DFT code, r²SCAN single point, 4 runs (11 atoms): from 13 s (200 k-points, light settings) to 25 s (200 k-points, spin-polarised, light settings) on 4 vCPUs (AMD EPYC), summing to 74 s.", "Our DFT code, r²SCAN relaxation, 2 runs (11 atoms, 5 steps): 13 s (200 k-points) and 18 s (396 k-points) on 16 vCPUs (AMD EPYC).", "Our DFT code, r²SCAN single point with band energies (11 atoms, 225 k-points, bands at 98 k-points): 16 s on 16 vCPUs (AMD EPYC).", "Our DFT code, r²SCAN single point with density of states (11 atoms, 112 k-points, 896-point k-mesh for the density of states): 50 s on 4 vCPUs (Intel Xeon).", "Our DFT code, r²SCAN+SOC single point with density of states (11 atoms, 112 k-points, 896-point k-mesh for the density of states): 36 s on 16 vCPUs (AMD EPYC).", "Together these used 31 vCPU-minutes."]}}